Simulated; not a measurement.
{"material": "amorphous N₃₉H₃₁Si₃₀ at 2.412 g/cm³", "nominal_atomic_percent": {"H": 31.0, "N": 39.0, "Si": 30.0}, "how_its_cells_were_made": "Learned potentials (NEPs) cooled 6 melts of about 127 atoms (starting temperature 4000 K) at 8.8 to 35 K/ps, at the stated density. Of several coolings of each, the amorphous one of lowest energy was annealed by the learned potential PET-MAD. The amorphous ones were 1 from NEP89 and 5 from the NEP fitted to PBEsol. VASP, in r²SCAN+rVV10 without spin, then relaxed each glass's atoms at 0 K. Springs hindered gas molecules from forming while it was hot. The density is an input. So fast a quench leaves far more dangling bonds than a real film has, and the composition may really crystallise or unmix.", "cell": "Number 2 of 3. One cell's values scatter about the glass's.", "atoms_in_the_cell": {"H": 40, "N": 50, "Si": 38}, "structure": {"method": "A learned potential's quench, last relaxed in r²SCAN+rVV10 by our DFT code.", "cubic_cell_side_angstrom": 10.757, "positions_angstrom": {"H": [[6.49, 0.69, 8.12], [3.98, 4.52, 9.35], [2.34, 1.54, 8.89], [1.72, 1.19, 3.17], [4.07, 1.62, 2.39], [1.24, 9.97, 6.6], [10.01, 3.5, 3.07], [4.74, 6.38, 9.27], [1.56, 7.8, 1.27], [10.53, 0.84, 2.25], [2.59, 9.37, 10.45], [5.53, 7.95, 6.61], [3.15, 7.43, 7.7], [0.09, 6.33, 8.6], [7.21, 9.19, 7.1], [2.15, 5.56, 9.6], [9.48, 0.65, 3.86], [7.77, 2.88, 7.75], [10.28, 7.32, 10.36], [1.16, 9.62, 8.35], [3.11, 0.98, 0.42], [0.05, 5.05, 0.17], [3.27, 6.09, 1.58], [8.85, 0.0, 6.72], [0.6, 6.87, 2.9], [9.95, 7.95, 2.01], [0.42, 3.16, 0.69], [5.66, 2.84, 7.71], [5.26, 1.63, 9.6], [4.45, 5.79, 6.5], [1.91, 9.6, 3.25], [3.97, 10.21, 3.36], [7.88, 8.13, 2.49], [4.9, 8.95, 8.4], [9.97, 2.78, 8.83], [5.46, 10.66, 0.79], [4.48, 8.89, 1.89], [3.42, 7.59, 0.08], [3.89, 0.39, 7.18], [8.07, 7.81, 9.88]], "N": [[8.98, 7.38, 7.05], [6.75, 5.44, 7.84], [7.46, 2.91, 8.71], [5.18, 8.95, 9.38], [4.26, 9.65, 4.14], [9.39, 8.77, 4.54], [7.68, 2.22, 0.46], [8.67, 5.52, 9.35], [2.15, 7.27, 7.6], [9.81, 1.83, 9.16], [0.91, 9.5, 3.12], [5.91, 7.18, 0.77], [8.9, 5.68, 4.27], [1.67, 2.18, 2.94], [4.87, 2.21, 10.34], [0.18, 3.54, 4.96], [2.09, 0.98, 0.44], [8.33, 2.53, 5.25], [9.44, 10.3, 7.42], [5.09, 3.3, 7.0], [1.23, 4.53, 7.27], [2.87, 3.59, 0.8], [10.18, 0.64, 4.6], [0.09, 9.67, 0.36], [7.17, 8.8, 2.82], [8.6, 6.08, 1.18], [0.37, 1.79, 6.87], [6.84, 5.19, 2.55], [6.36, 4.53, 10.69], [0.33, 6.49, 5.44], [9.13, 4.74, 6.64], [2.55, 2.5, 8.65], [2.76, 2.77, 5.6], [5.56, 2.09, 4.4], [1.07, 9.3, 5.86], [6.88, 10.47, 5.12], [6.34, 10.17, 0.7], [4.56, 0.65, 6.46], [6.99, 0.41, 8.95], [1.9, 4.77, 3.37], [8.03, 8.73, 9.47], [5.09, 7.0, 3.57], [1.12, 10.57, 8.73], [4.85, 8.51, 6.13], [4.44, 4.23, 3.13], [2.6, 7.26, 4.74], [10.03, 1.21, 1.45], [6.46, 4.89, 5.17], [7.7, 1.0, 2.88], [9.13, 3.6, 2.56]], "Si": [[1.57, 7.69, 6.05], [1.46, 5.87, 8.35], [1.42, 6.29, 3.95], [5.2, 10.13, 5.52], [8.13, 4.34, 5.25], [9.7, 5.99, 10.62], [4.76, 7.5, 10.23], [5.65, 5.35, 3.7], [1.75, 3.27, 4.24], [0.03, 9.78, 4.57], [8.54, 5.21, 2.67], [9.2, 7.18, 5.25], [4.45, 2.25, 5.81], [7.15, 1.35, 4.48], [1.78, 2.88, 7.14], [3.14, 4.72, 2.1], [4.14, 7.99, 4.61], [8.47, 8.91, 7.8], [0.01, 4.83, 6.1], [10.54, 0.71, 8.1], [8.16, 1.54, 9.66], [5.63, 4.89, 6.68], [7.61, 10.29, 1.85], [0.43, 8.66, 1.69], [7.23, 4.5, 9.23], [8.65, 2.12, 1.85], [5.6, 8.03, 2.24], [7.61, 8.88, 4.65], [3.53, 3.25, 9.93], [8.43, 5.91, 7.7], [1.49, 10.35, 10.4], [5.09, 2.64, 2.79], [6.11, 2.9, 0.61], [6.87, 5.79, 0.96], [6.64, 9.74, 9.8], [1.57, 2.44, 1.21], [9.41, 10.65, 0.41], [10.1, 2.09, 5.49]]}}, "density": {"method": "It's an input.", "g_per_cm3": 2.41}, "pressure": {"method": "The static pressure at that density, in r²SCAN+rVV10 by our DFT code.", "known_error": "It was within 1.5 GPa of VASP's in 19 films. It depends on the quench, and isn't a prediction of a deposited film's stress.", "gpa": 1.0}, "thermal_conductivity": {"method": "Calculated by the harmonic theory of Allen and Feldman, in r²SCAN+rVV10 without spin, by our plane-wave PAW DFT code. That relaxed the cell's atoms again at its volume, to 0.003 eV/Å, and found its force constants by perturbation theory, at 500 eV and the k-point (¼, ¼, ¼). They were interpolated to 4×4×4 wavevectors, with the long-ranged forces of the Born charges. A mode's diffusivity sums its couplings to the others by the heat flux, and we gave that sum's delta function a Gaussian's standard deviation of 1.7 meV, which is four spacings of the lower half of the modes. The modes have Bose–Einstein statistics, and the structure is frozen at every temperature. Anharmonicity, the long free paths of sound waves, any electrons' heat and a film's interfaces are left out.", "known_error": "It failed its check, and can read far too low. For 17 films of silicon nitride, silicon and carbon at room temperature, it gave a median 0.7 of the measured value, and 0.4 to 1.0 for eight in ten. It told them apart no better than one constant does. Hydrogenated silicon came out at a third of the measured value, and a bulk diamond-like carbon at under a tenth. Three carbon films read 0.8 to 1.5 at room temperature, and 0.4 to 0.9 at 100 K.", "at_300_k_w_per_m_k": 0.933, "along_x_y_and_z_at_300_k_w_per_m_k": [0.795, 1.03, 0.97], "by_temperature_w_per_m_k": {"100 K": 0.386, "150 K": 0.584, "200 K": 0.733, "250 K": 0.846, "300 K": 0.933, "400 K": 1.05, "500 K": 1.12, "600 K": 1.17}}, "dielectric_response": {"method": "Perturbation theory in r²SCAN+rVV10 by our DFT code, on a shifted 2×2×2 mesh, with the ions' part from the harmonic modes at Γ. One soft mode can dominate that part in a cell.", "known_error": "These weren't checked against measurements, and defect levels in a quenched cell's gap can inflate them. In 16 cells the electronic constant was a median 7% above that of a method in VASP, and the static one 11%.", "electronic_dielectric_constant": 3.8, "static_dielectric_constant": 7.56, "mean_born_charges_e": {"H": 0.01, "N": -2.21, "Si": 2.9}}, "notes_on_the_results": {"remarks": ["3 melts gave no relaxation. The relaxation stalled."]}, "run_times": ["r²SCAN+rVV10 relaxation, perturbation theory with a field and Allen–Feldman sums in our DFT code (128 atoms): 966 s on 16 vCPUs (AMD EPYC)."]}